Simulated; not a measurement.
{"material": "β-AlIn₀.₅Ga₀.₅O₃/β-Al₀.₇₅In₀.₂₅GaO₃ on β-Ga₂O₃(−201)", "family": "junctions of β-Ga₂O₃'s alloys", "design": {"substrate": "beta-Ga2O3", "face": "-201", "first": "beta-AlIn0.5Ga0.5O3", "second": "beta-Al0.75In0.25GaO3"}, "junction": "β-AlIn₀.₅Ga₀.₅O₃/β-Al₀.₇₅In₀.₂₅GaO₃ on β-Ga₂O₃(−201)", "structure": "β-gallia", "substrate": "β-Ga₂O₃", "face": "(−201)", "method": {"program": "dft", "version": "0.2.0 for most permittivities and relaxations of superlattices", "settings": "PAW at 520 eV. Each layer is relaxed in r²SCAN as a strained bulk crystal. Its band edges are those of a dielectric-dependent hybrid, which is PBE0 with its share of exact exchange set once to the inverse of the layer's electronic permittivity in r²SCAN. r²SCAN adds the shifts from a finer k-mesh and from spin–orbit coupling. The potentials at the atoms of an r²SCAN superlattice line up the two layers, whose middles are held while the interfaces relax, and the barriers are the mean of its two interfaces'."}, "check_against_measurements": {"summary": "The barrier for electrons was compared with 10 measured junctions of β-(Al,Ga)₂O₃ on β-Ga₂O₃ (Bhuiyan et al., 2020, 2021 and 2023; Wakabayashi et al., 2018), each a valence offset from photoemission plus measured gaps, with up to 52% Al, which was rounded to eighths. Its mean error was 0.07 eV in a value and 0.12 eV in a change between two junctions, but nine of the ten come from one laboratory and are uncertain by 0.15 to 0.2 eV, and four are on (100), which isn't offered here since its calculated value depends by up to 0.2 eV on where the alloy's cell is cut. The barrier for holes, on which the type of alignment rests, failed its check, and the face's effect, alloys with In or more Al, other substrates and the gaps are unchecked.", "properties": {"barrier for electrons": {"bar": "met", "least_change_taken_as_resolved": "0.2 eV"}}, "failed": {"barrier for holes": "an error in a change of 0.133 eV, against a bar of 0.06 and 0.125 for predicting no change"}}, "warnings": "An alloy is one small ordered cell, the interfaces are undoped, and the atoms don't vibrate. Whether a layer could be grown, or would relax its strain, separate or take another structure, is untested.", "definitions": "The barrier for electrons is the second layer's conduction edge less the first's, and that for holes is the first's valence edge less the second's. Of the four methods, the last is the result, and the only one that the check against measurements speaks of. The substrate only sets the lattice in the plane. Strain is positive under tension, against a lattice that in an alloy is interpolated linearly between calculated ones.", "barriers_from_the_first_layer_into_the_second_eV": {"r²SCAN": {"electrons": 0.174, "holes": 0.235}, "HSE06": {"electrons": 0.211, "holes": 0.23}, "dielectric-dependent hybrid": {"electrons": 0.208, "holes": 0.192}, "that hybrid with spin–orbit coupling": {"electrons": 0.208, "holes": 0.192}}, "calculated_alignment": "straddling (type I)", "layers": [{"material": "β-AlIn₀.₅Ga₀.₅O₃", "is_an_ordered_model_of_an_alloy": true, "strains_along_the_cell_vectors_in_the_plane_percent": [-1.62, -0.95], "principal_strains_in_the_plane_percent": [-1.62, -0.95], "strain_along_the_growth_percent": 1.44, "mean_bonds_A": {"In–O": 2.127, "Al–O": 1.968, "Al–O in tetrahedra": 1.788, "Ga–O in tetrahedra": 1.829}, "electronic_permittivity_r2scan": 3.44, "share_of_exact_exchange": 0.291, "orbitals_of_the_edges_r2scan": {"valence": {"O 2p": 0.97, "Al 3p": 0.018}, "conduction": {"O 2s": 0.264, "O 2p": 0.135, "In 5s": 0.232, "In 5p": 0.024, "Al 3s": 0.102, "Al 3p": 0.01, "Ga 4s": 0.229}}, "gap_eV": {"r²SCAN": 2.914, "HSE06": 3.988, "dielectric-dependent hybrid": 5.126, "that hybrid with spin–orbit coupling": 5.128}, "structure_before_relaxing_A": {"symbols": ["O", "O", "O", "O", "O", "O", "O", "O", "O", "O", "O", "O", "In", "Al", "In", "Al", "Al", "Ga", "Al", "Ga"], "cell": [[14.736743, 0.0, 0.0], [0.0, 3.039, 0.0], [3.468076, 0.0, 4.728892]], "positions": [[3.302029, 0.0, 1.02617], [10.670401, 1.5195, 1.02617], [13.068157, 0.0, 1.040356], [5.699786, 1.5195, 1.040356], [8.228465, 0.0, 1.253156], [15.596837, 1.5195, 1.253156], [9.976354, 0.0, 3.475736], [2.607983, 1.5195, 3.475736], [5.136662, 0.0, 3.688536], [12.505033, 1.5195, 3.688536], [14.90279, 0.0, 3.702723], [7.534418, 1.5195, 3.702723], [5.031301, 0.0, 0.028373], [12.399673, 1.5195, 0.028373], [13.173518, 0.0, 4.700519], [5.805146, 1.5195, 4.700519], [14.745646, 0.0, 1.820624], [7.377274, 1.5195, 1.820624], [3.459173, 0.0, 2.908269], [10.827545, 1.5195, 2.908269]]}, "structure_after_relaxing_A": {"symbols": ["O", "O", "O", "O", "O", "O", "O", "O", "O", "O", "O", "O", "In", "Al", "In", "Al", "Al", "Ga", "Al", "Ga"], "cell": [[14.736743, 0.0, 0.0], [0.0, 3.039, 0.0], [3.424913, 0.0, 4.759716]], "positions": [[3.081755, -0.0, 1.149091], [10.918214, 1.5195, 0.984015], [13.233516, 0.0, 0.891192], [5.628904, 1.5195, 1.2705], [8.149829, -0.0, 1.345905], [15.51059, 1.5195, 1.293833], [10.011827, 0.0, 3.413811], [2.651066, 1.5195, 3.465883], [4.928141, -0.0, 3.868524], [12.532752, 1.5195, 3.489216], [15.079901, 0.0, 3.610625], [7.243443, 1.5195, 3.775701], [4.948573, -0.0, 0.042468], [12.594672, 1.5195, -0.066787], [13.213083, 0.0, 4.717248], [5.566984, 1.5195, 4.826503], [14.769479, 0.0, 1.810564], [7.293885, 1.5195, 1.936476], [3.392178, -0.0, 2.949153], [10.867772, 1.5195, 2.823241]]}}, {"material": "β-Al₀.₇₅In₀.₂₅GaO₃", "is_an_ordered_model_of_an_alloy": true, "strains_along_the_cell_vectors_in_the_plane_percent": [-0.35, 0.07], "principal_strains_in_the_plane_percent": [-0.35, 0.07], "strain_along_the_growth_percent": 0.08, "mean_bonds_A": {"In–O": 2.132, "Al–O": 1.95, "Ga–O in tetrahedra": 1.846}, "electronic_permittivity_r2scan": 3.5, "share_of_exact_exchange": 0.286, "orbitals_of_the_edges_r2scan": {"valence": {"O 2p": 0.982, "Ga 3d": 0.009}, "conduction": {"O 2s": 0.293, "O 2p": 0.071, "In 5s": 0.152, "Al 3s": 0.124, "Ga 4s": 0.344, "Ga 4p": 0.009}}, "gap_eV": {"r²SCAN": 3.323, "HSE06": 4.428, "dielectric-dependent hybrid": 5.526, "that hybrid with spin–orbit coupling": 5.527}, "structure_before_relaxing_A": {"symbols": ["O", "O", "O", "O", "O", "O", "O", "O", "O", "O", "O", "O", "In", "Al", "Al", "Al", "Ga", "Ga", "Ga", "Ga"], "cell": [[14.736743, 0.0, 0.0], [0.0, 3.039, 0.0], [3.422588, 0.0, 4.676211]], "positions": [[3.292158, 0.0, 1.014738], [10.66053, 1.5195, 1.014738], [13.05815, 0.0, 1.028766], [5.689778, 1.5195, 1.028766], [8.216411, 0.0, 1.239196], [15.584782, 1.5195, 1.239196], [9.942921, 0.0, 3.437015], [2.574549, 1.5195, 3.437015], [5.101181, 0.0, 3.647445], [12.469553, 1.5195, 3.647445], [14.867173, 0.0, 3.661473], [7.498801, 1.5195, 3.661473], [5.031028, 0.0, 0.028057], [12.3994, 1.5195, 0.028057], [13.128303, 0.0, 4.648154], [5.759931, 1.5195, 4.648154], [14.728133, 0.0, 1.800341], [7.359761, 1.5195, 1.800341], [3.431198, 0.0, 2.87587], [10.79957, 1.5195, 2.87587]]}, "structure_after_relaxing_A": {"symbols": ["O", "O", "O", "O", "O", "O", "O", "O", "O", "O", "O", "O", "In", "Al", "Al", "Al", "Ga", "Ga", "Ga", "Ga"], "cell": [[14.736743, 0.0, 0.0], [0.0, 3.039, 0.0], [3.466158, 0.0, 4.676155]], "positions": [[3.111278, 0.0, 1.039505], [10.739568, 1.5195, 0.947756], [13.016521, 0.0, 0.985783], [5.78249, 1.5195, 1.181574], [8.375839, 0.0, 1.210131], [15.530991, 1.5195, 1.225555], [10.169881, 0.0, 3.357777], [2.509757, 1.5195, 3.48436], [4.998786, 0.0, 3.752545], [12.622782, 1.5195, 3.706159], [14.904583, 0.0, 3.676283], [7.354487, 1.5195, 3.623778], [5.032727, 0.0, -0.010642], [12.382154, 1.5195, -0.012887], [13.26635, 0.0, 4.659876], [5.660214, 1.5195, 4.67245], [14.67696, 0.0, 1.803752], [7.489216, 1.5195, 1.767479], [3.36806, 0.0, 2.897434], [11.036377, 1.5195, 2.792878]]}}], "superlattice": {"thicknesses_A": {"β-Al₀.₇₅In₀.₂₅GaO₃": 14.0, "β-AlIn₀.₅Ga₀.₅O₃": 14.3}, "atoms_held": [1, 4, 7, 10, 13, 16, 19, 22, 25, 28, 31, 34, 37, 40, 43, 46, 49, 52, 55, 58, 61, 64, 67, 70, 73, 76, 79, 82, 85, 88, 91, 94, 97, 100, 103, 106, 109, 112, 115, 118], "structure_before_relaxing_A": {"symbols": ["O", "O", "O", "O", "O", "O", "O", "O", "O", "O", "O", "O", "O", "O", "O", "O", "O", "O", "O", "O", "O", "O", "O", "O", "O", "O", "O", "O", "O", "O", "O", "O", "O", "O", "O", "O", "In", "In", "In", "Al", "Al", "Al", "Al", "Al", "Al", "Al", "Al", "Al", "Ga", "Ga", "Ga", "Ga", "Ga", "Ga", "Ga", "Ga", "Ga", "Ga", "Ga", "Ga", "O", "O", "O", "O", "O", "O", "O", "O", "O", "O", "O", "O", "O", "O", "O", "O", "O", "O", "O", "O", "O", "O", "O", "O", "O", "O", "O", "O", "O", "O", "O", "O", "O", "O", "O", "O", "In", "In", "In", "Al", "Al", "Al", "In", "In", "In", "Al", "Al", "Al", "Al", "Al", "Al", "Ga", "Ga", "Ga", "Al", "Al", "Al", "Ga", "Ga", "Ga"], "cell": [[14.736743, 0.0, 0.0], [0.0, 3.039, 0.0], [5.93647, 0.0, 28.307613]], "positions": [[3.111277, 0.0, 1.039505], [6.577435, 0.0, 5.71566], [10.043593, 0.0, 10.391815], [10.739567, 1.5195, 0.947756], [14.205725, 1.5195, 5.623911], [2.93514, 1.5195, 10.300066], [13.01652, 0.0, 0.985783], [1.745935, 0.0, 5.661938], [5.212093, 0.0, 10.338093], [5.782489, 1.5195, 1.181574], [9.248647, 1.5195, 5.857729], [12.714805, 1.5195, 10.533884], [8.375838, 0.0, 1.210131], [11.841996, 0.0, 5.886286], [15.308154, 0.0, 10.562441], [0.794247, 1.5195, 1.225555], [4.260405, 1.5195, 5.90171], [7.726563, 1.5195, 10.577865], [10.16988, 0.0, 3.357777], [13.636038, 0.0, 8.033932], [17.102196, 0.0, 12.710087], [2.509756, 1.5195, 3.48436], [5.975914, 1.5195, 8.160515], [9.442072, 1.5195, 12.83667], [4.998785, 0.0, 3.752545], [8.464943, 0.0, 8.4287], [11.931101, 0.0, 13.104855], [12.622781, 1.5195, 3.706159], [16.088939, 1.5195, 8.382314], [4.818354, 1.5195, 13.058469], [14.904582, 0.0, 3.676283], [3.633997, 0.0, 8.352438], [7.100155, 0.0, 13.028593], [7.354486, 1.5195, 3.623778], [10.820644, 1.5195, 8.299933], [14.286802, 1.5195, 12.976088], [10.969196, 0.0, 28.296971], [8.498884, 0.0, 4.665513], [11.965042, 0.0, 9.341668], [18.318623, 1.5195, 28.294726], [1.111568, 1.5195, 4.663268], [4.577726, 1.5195, 9.339423], [13.266349, 0.0, 4.659876], [1.995764, 0.0, 9.336031], [5.461922, 0.0, 14.012186], [5.660213, 1.5195, 4.67245], [9.126371, 1.5195, 9.348605], [12.592529, 1.5195, 14.02476], [14.676959, 0.0, 1.803752], [3.406374, 0.0, 6.479907], [6.872532, 0.0, 11.156062], [7.489215, 1.5195, 1.767479], [10.955373, 1.5195, 6.443634], [14.421531, 1.5195, 11.119789], [3.368059, 0.0, 2.897434], [6.834217, 0.0, 7.573589], [10.300375, 0.0, 12.249744], [11.036376, 1.5195, 2.792878], [14.502534, 1.5195, 7.469033], [3.231949, 1.5195, 12.145188], [13.480229, 0.0, 15.177556], [16.905142, 0.0, 19.937272], [5.593312, 0.0, 24.696988], [6.579945, 1.5195, 15.01248], [10.004858, 1.5195, 19.772196], [13.429771, 1.5195, 24.531912], [8.895247, 0.0, 14.919657], [12.32016, 0.0, 19.679373], [15.745073, 0.0, 24.439089], [16.027378, 1.5195, 15.298965], [4.715548, 1.5195, 20.058681], [8.140461, 1.5195, 24.818397], [3.81156, 0.0, 15.37437], [7.236473, 0.0, 20.134086], [10.661386, 0.0, 24.893802], [11.172321, 1.5195, 15.322298], [14.597234, 1.5195, 20.082014], [18.022147, 1.5195, 24.84173], [5.673558, 0.0, 17.442276], [9.098471, 0.0, 22.201992], [12.523384, 0.0, 26.961708], [13.04954, 1.5195, 17.494348], [16.474453, 1.5195, 22.254064], [19.899366, 1.5195, 27.01378], [15.326615, 0.0, 17.896989], [18.751528, 0.0, 22.656705], [7.439698, 0.0, 27.416421], [8.194483, 1.5195, 17.517681], [11.619396, 1.5195, 22.277397], [15.044309, 1.5195, 27.037113], [10.741632, 0.0, 17.63909], [14.166545, 0.0, 22.398806], [17.591458, 0.0, 27.158522], [17.641917, 1.5195, 17.804166], [6.330087, 1.5195, 22.563882], [9.755, 1.5195, 27.323598], [15.347047, 0.0, 14.070933], [4.035217, 0.0, 18.830649], [7.46013, 0.0, 23.590365], [8.256403, 1.5195, 13.961678], [11.681316, 1.5195, 18.721394], [15.106229, 1.5195, 23.48111], [8.874814, 0.0, 18.745713], [12.299727, 0.0, 23.505429], [15.72464, 0.0, 28.265145], [15.965458, 1.5195, 18.854968], [19.390371, 1.5195, 23.614684], [2.142071, 1.5195, 0.066787], [10.43121, 0.0, 15.839029], [13.856123, 0.0, 20.598745], [17.281036, 0.0, 25.358461], [17.692359, 1.5195, 15.964941], [6.380529, 1.5195, 20.724657], [9.805442, 1.5195, 25.484373], [13.790652, 0.0, 16.977618], [17.215565, 0.0, 21.737334], [5.903735, 0.0, 26.49705], [6.529503, 1.5195, 16.851706], [9.954416, 1.5195, 21.611422], [13.379329, 1.5195, 26.371138]]}, "structure_after_relaxing_A": {"symbols": ["O", "O", "O", "O", "O", "O", "O", "O", "O", "O", "O", "O", "O", "O", "O", "O", "O", "O", "O", "O", "O", "O", "O", "O", "O", "O", "O", "O", "O", "O", "O", "O", "O", "O", "O", "O", "In", "In", "In", "Al", "Al", "Al", "Al", "Al", "Al", "Al", "Al", "Al", "Ga", "Ga", "Ga", "Ga", "Ga", "Ga", "Ga", "Ga", "Ga", "Ga", "Ga", "Ga", "O", "O", "O", "O", "O", "O", "O", "O", "O", "O", "O", "O", "O", "O", "O", "O", "O", "O", "O", "O", "O", "O", "O", "O", "O", "O", "O", "O", "O", "O", "O", "O", "O", "O", "O", "O", "In", "In", "In", "Al", "Al", "Al", "In", "In", "In", "Al", "Al", "Al", "Al", "Al", "Al", "Ga", "Ga", "Ga", "Al", "Al", "Al", "Ga", "Ga", "Ga"], "cell": [[14.736743, 0.0, 0.0], [0.0, 3.039, 0.0], [5.93647, 0.0, 28.307613]], "positions": [[3.070719, 0.0, 1.040445], [6.577435, 0.0, 5.71566], [10.053984, 0.0, 10.397814], [10.954114, 1.5195, 0.967462], [14.205725, 1.5195, 5.623911], [2.936638, 1.5195, 10.31027], [13.144137, 0.0, 0.867576], [1.745935, 0.0, 5.661938], [5.225746, 0.0, 10.347173], [5.627044, 1.5195, 1.207746], [9.248647, 1.5195, 5.857729], [12.72259, 1.5195, 10.55065], [8.148382, 0.0, 1.285223], [11.841996, 0.0, 5.886286], [15.30531, 0.0, 10.576027], [0.823666, 1.5195, 1.251724], [4.260405, 1.5195, 5.90171], [7.726487, 1.5195, 10.579095], [10.145783, 0.0, 3.302451], [13.636038, 0.0, 8.033932], [17.079361, 0.0, 12.735731], [2.516299, 1.5195, 3.494825], [5.975914, 1.5195, 8.160515], [9.444839, 1.5195, 12.820846], [5.002112, 0.0, 3.751359], [8.464943, 0.0, 8.4287], [11.934435, 0.0, 13.170772], [12.637568, 1.5195, 3.719817], [16.088939, 1.5195, 8.382314], [4.794448, 1.5195, 13.078916], [14.906661, 0.0, 3.682162], [3.633997, 0.0, 8.352438], [7.100651, 0.0, 13.061001], [7.320693, 1.5195, 3.681496], [10.820644, 1.5195, 8.299933], [14.285185, 1.5195, 13.021869], [10.897994, 0.0, 28.28515], [8.498884, 0.0, 4.665513], [11.968344, 0.0, 9.358427], [18.489409, 1.5195, 28.174119], [1.111568, 1.5195, 4.663268], [4.589376, 1.5195, 9.358901], [13.282543, 0.0, 4.679328], [1.995764, 0.0, 9.336031], [5.452604, 0.0, 14.014926], [5.651131, 1.5195, 4.698751], [9.126371, 1.5195, 9.348605], [12.586125, 1.5195, 14.107127], [14.716301, 0.0, 1.808727], [3.406374, 0.0, 6.479907], [6.888782, 0.0, 11.18721], [7.297213, 1.5195, 1.852996], [10.955373, 1.5195, 6.443634], [14.425126, 1.5195, 11.160667], [3.36824, 0.0, 2.89], [6.834217, 0.0, 7.573589], [10.316906, 0.0, 12.270323], [11.066961, 1.5195, 2.81674], [14.502534, 1.5195, 7.469033], [3.206353, 1.5195, 12.164295], [13.525544, 0.0, 15.17427], [16.905142, 0.0, 19.937272], [5.583218, 0.0, 24.685899], [6.390343, 1.5195, 14.992943], [10.004858, 1.5195, 19.772196], [13.435806, 1.5195, 24.520459], [8.798651, 0.0, 15.007306], [12.32016, 0.0, 19.679373], [15.734019, 0.0, 24.429022], [16.17372, 1.5195, 15.267057], [4.715548, 1.5195, 20.058681], [8.129243, 1.5195, 24.800514], [4.028107, 0.0, 15.292373], [7.236473, 0.0, 20.134086], [10.661074, 0.0, 24.871639], [11.155124, 1.5195, 15.303576], [14.597234, 1.5195, 20.082014], [18.016855, 1.5195, 24.834436], [5.692069, 0.0, 17.491917], [9.098471, 0.0, 22.201992], [12.550358, 0.0, 26.928103], [13.04755, 1.5195, 17.486281], [16.474453, 1.5195, 22.254064], [19.897856, 1.5195, 27.008375], [15.327294, 0.0, 17.897305], [18.751528, 0.0, 22.656705], [7.439169, 0.0, 27.353652], [8.17036, 1.5195, 17.504776], [11.619396, 1.5195, 22.277397], [15.078158, 1.5195, 27.032745], [10.738118, 0.0, 17.634577], [14.166545, 0.0, 22.398806], [17.592395, 0.0, 27.127291], [17.682627, 1.5195, 17.743881], [6.330087, 1.5195, 22.563882], [9.759534, 1.5195, 27.271006], [15.420632, 0.0, 14.070796], [4.035217, 0.0, 18.830649], [7.456053, 0.0, 23.571352], [8.101782, 1.5195, 14.077], [11.681316, 1.5195, 18.721394], [15.097147, 1.5195, 23.46415], [8.859961, 0.0, 18.729135], [12.299727, 0.0, 23.505429], [15.742733, 0.0, 28.278846], [15.973436, 1.5195, 18.834282], [19.390371, 1.5195, 23.614684], [2.150442, 1.5195, -0.013161], [10.40144, 0.0, 15.83713], [13.856123, 0.0, 20.598745], [17.267286, 0.0, 25.331864], [17.870778, 1.5195, 15.879294], [6.380529, 1.5195, 20.724657], [9.800618, 1.5195, 25.437385], [13.795107, 0.0, 16.981516], [17.215565, 0.0, 21.737334], [5.893509, 0.0, 26.47016], [6.492518, 1.5195, 16.83536], [9.954416, 1.5195, 21.611422], [13.418687, 1.5195, 26.355474]]}}, "run_times": ["r²SCAN relaxation of a strained layer in the DFT code (20 atoms): 22 s on 16 vCPUs (AMD EPYC).", "r²SCAN bands and permittivity of a strained layer in the DFT code (20 atoms): 38 s on 16 vCPUs (AMD EPYC).", "r²SCAN, HSE06, dielectric-dependent hybrid and spin–orbit levels of a strained layer in the DFT code (20 atoms): 33 s on 16 vCPUs (AMD EPYC).", "r²SCAN relaxation of a strained layer in the DFT code (20 atoms): 77 s on 16 vCPUs (AMD EPYC).", "r²SCAN bands and permittivity of a strained layer in the DFT code (20 atoms): 299 s on 16 vCPUs (AMD EPYC).", "r²SCAN, HSE06, dielectric-dependent hybrid and spin–orbit levels of a strained layer in the DFT code (20 atoms): 43 s on 16 vCPUs (AMD EPYC).", "r²SCAN relaxation of the superlattice (120 atoms): 52 s on 16 vCPUs (AMD EPYC)."]}